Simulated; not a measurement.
{"material": "amorphous SiO₂/largely crystalline HfO₂ with an oxide layer of 50% Al and 50% Mg, at 3.6×10¹⁴ cations/cm²", "family": "thinner and thicker dipole layers between amorphous silica and largely crystalline hafnia", "design": {"dopant": "Mg", "codopant": "Al", "share": 50, "cations": 4}, "added_cations_1e14_per_cm2": {"Al": 1.81, "Mg": 1.81}, "method": "Learned potentials made this structure. NEP89 quenched the two films, and PET-MAD relaxed them, and then, with every mass set to 25 u, melted the middle of the stack at 5000 K, held it at 3200 K for 4.5 ps, cooled it to 1400 K in 9 ps and then to 100 K, and relaxed it. r²SCAN at 500 eV (PAW, Γ point, dipole correction) then relaxed it for up to 12 steps, towards 0.12 eV/Å. Atoms tagged 0 stayed where the potentials put them, and those tagged 2 moved as one body. The undoped stacks' and crystalline oxides' values were calculated beforehand in the DFT code, with the same PAW files. A threshold shift is the vacuum step of a blank, which is the same stack with a layer of HfO₂, less this stack's. The blank's layer has as many cations as this one. What HSE06 adds to the blank is taken from a blank with eight. No cell was tested for whether bonds still join the silica to the hafnia.", "check_against_measurements": "At this dose the method failed its check. With La, Al and Y, mean shifts from the blank were 0.165 V off, where predicting no shift gives 0.166, though the three came out in the measured order. From the stack with no layer, which wasn't the check's zero, they were 0.05 V off. The measured values were interpolated or scaled from other doses, and the other elements and quantities are unchecked at this one. Measured with Al alone, in other stacks: +40 mV for each 10¹⁴/cm² (Suarez-Segovia et al., IEEE Electron Device Letters), and +0.12 V for 0.56 nm of its oxide (Zheng et al., IEEE Transactions on Electron Devices, 2022). Measured with Mg alone, in other stacks: −0.2 V (Ritzenthaler et al., ICICDT 2015) and −0.5 V (Sato et al., VLSI Symposium 2008), both at unknown doses.", "limits": "There is no silicon channel, gate metal or fixed charge, and the layer was put at the interface by hand. The potentials have no explicit long-range electrostatics. PET-MAD's energies favour large dipoles more than r²SCAN's do, so it probably exaggerates differences between layers. The slab's free faces can set its gap. The melt's height is fixed by an assumed volume for each oxide, which the added thickness mostly repeats.", "note": "This is one small glass. Its step scatters from glass to glass by 0.6 to 1.2 V, depending on the layer, so only the mean of many is a prediction. A state's shares are as the DFT code divides it among the atoms, and another division would give other shares.", "zero_of_the_shifts": "The blank only adds HfO₂ to HfO₂, which should shift nothing, yet its vacuum step lies 0.21 ± 0.05 V from that of the stack with no layer, for an unknown cause. So the zero of these shifts is unsure by about that much, and those from the blank were mostly more negative than the measured ones. This layer's mean shift is negative from the blank and positive from the stack with no layer, so the calculation doesn't show which way it moves a threshold.", "threshold_shift_of_all_cells_V": {"mean": -0.054, "standard_error": 0.075, "cells": 126, "mean_from_the_stack_with_no_layer": 0.156}, "r2SCAN": {"vacuum_step_hafnia_less_silica_eV": -0.227, "slab_gap_eV": 3.811, "highest_filled_state_shares": {"O": 0.95, "Si": 0.0, "Hf": 0.05, "Mg": 0.0, "Al": 0.0}, "lowest_empty_state_shares": {"O": 0.54, "Si": 0.06, "Hf": 0.36, "Mg": 0.03, "Al": 0.01}, "threshold_shift_V": -0.451, "largest_force_left_eV_per_angstrom": 0.635, "dopants": {"Al": {"effective_coordination_number": 3.96, "oxygen_bond_angstrom": 1.772, "share_of_its_oxygens_on_Si": 0.43, "share_of_its_oxygens_on_Hf": 0.71}, "Mg": {"effective_coordination_number": 3.43, "oxygen_bond_angstrom": 1.935, "share_of_its_oxygens_on_Si": 0.29, "share_of_its_oxygens_on_Hf": 0.86}}, "Si_O_Si_bridges": 43, "oxygens_on_one_Si": 10, "O_O_bonds": 0}, "structure_from_the_learned_potentials": {"cell_angstrom": [10.5, 10.5, 27.0], "elements": "O Si O Si O O O O O O Si O Si O O O O Si O Si O O O Si O O Si O O O O Si Si Si O O Si O Si O O O O O O O Si Si Si O Si O Si Si O Si O O O O Si O Si Si O O O O O O Si O O Hf O O O O O O O Hf O O Hf O O Hf Hf Hf Hf O O O O O Hf O O O O O Hf O Hf Hf Hf O Hf O Hf Hf O O O Hf O Hf Hf O O O O Hf O O O O O O Hf O O Hf O O Hf O O Hf Hf O O O Mg Al O Al O O O O Mg", "tags": "100011000101101101011011100110011111000111001110001001111000010000000100112112122211122211122211212112212121122112112112212212222112221121122211111111111", "positions_angstrom": [[1.0, 2.852, 10.497], [8.499, 0.38, 6.306], [6.005, 5.307, 7.898], [9.253, 5.872, 6.841], [7.046, 0.947, 11.781], [6.7, 3.862, 10.019], [2.183, 1.842, 8.086], [8.112, 10.235, 7.749], [0.698, 2.908, 6.166], [5.893, 9.762, 9.82], [9.8, 2.844, 7.013], [0.336, 6.961, 10.076], [1.012, 1.787, 9.248], [5.594, 0.103, 7.279], [2.411, 5.402, 10.252], [3.464, 2.029, 13.59], [1.512, 9.627, 7.755], [5.669, 0.229, 11.198], [10.091, 1.973, 8.35], [9.299, 6.795, 9.708], [8.798, 2.688, 10.63], [7.318, 10.379, 5.294], [7.072, 1.297, 9.237], [3.966, 5.109, 10.705], [9.021, 0.014, 10.583], [7.854, 5.862, 6.008], [1.434, 7.113, 5.991], [2.138, 7.07, 12.139], [2.628, 8.135, 9.768], [1.994, 0.681, 5.726], [9.397, 4.352, 7.379], [9.094, 9.174, 11.531], [1.304, 10.368, 11.581], [0.84, 2.876, 12.144], [8.239, 9.134, 12.893], [4.647, 1.448, 11.19], [5.011, 2.874, 6.091], [5.503, 6.865, 5.79], [4.252, 7.87, 5.798], [5.418, 9.628, 12.4], [6.441, 5.672, 16.3], [1.273, 0.376, 10.05], [9.069, 6.907, 8.104], [4.816, 9.271, 5.082], [8.58, 7.959, 10.561], [4.605, 6.618, 10.902], [8.057, 4.119, 10.795], [2.5, 8.381, 8.147], [2.096, 2.129, 6.482], [8.59, 2.023, 6.283], [1.833, 6.854, 10.542], [5.71, 4.23, 5.51], [5.738, 3.947, 8.774], [8.987, 4.326, 13.403], [8.88, 5.313, 10.149], [8.049, 1.285, 10.522], [1.663, 4.098, 12.773], [1.685, 7.072, 7.611], [0.053, 6.23, 5.873], [9.991, 10.393, 6.0], [1.025, 9.971, 6.225], [4.308, 4.185, 9.425], [6.66, 10.376, 8.461], [6.28, 5.552, 6.297], [3.852, 8.416, 7.265], [5.303, 1.534, 5.209], [3.381, 3.003, 6.057], [5.571, 2.79, 7.635], [1.128, 8.597, 5.397], [1.076, 1.235, 12.535], [5.718, 0.02, 5.656], [2.946, 6.941, 5.306], [1.196, 0.228, 18.293], [4.324, 2.319, 15.357], [6.4, 9.174, 20.098], [4.358, 4.289, 12.018], [2.714, 0.894, 15.814], [6.397, 3.927, 20.099], [1.167, 5.017, 18.216], [8.15, 3.601, 21.91], [8.149, 8.853, 21.911], [4.647, 5.042, 20.393], [1.237, 7.641, 14.662], [8.071, 0.099, 18.136], [9.904, 0.828, 17.644], [9.898, 9.175, 20.094], [1.156, 1.159, 21.857], [8.148, 10.29, 20.384], [2.765, 6.228, 17.865], [3.06, 0.842, 17.761], [10.048, 4.668, 17.062], [9.901, 1.201, 19.903], [4.65, 1.159, 21.857], [2.896, 3.928, 20.1], [6.555, 2.493, 16.552], [5.878, 2.748, 13.895], [4.65, 10.289, 20.385], [4.586, 5.107, 18.298], [1.147, 3.599, 21.918], [6.93, 8.968, 15.996], [2.658, 9.788, 12.285], [6.399, 6.452, 19.908], [2.898, 7.705, 21.489], [1.632, 7.818, 17.711], [2.898, 2.452, 21.485], [6.271, 4.184, 17.715], [9.899, 2.455, 21.485], [9.779, 5.729, 13.336], [0.329, 8.11, 16.303], [1.144, 8.852, 21.912], [1.148, 5.04, 20.392], [4.841, 5.98, 15.143], [9.881, 3.084, 12.856], [2.901, 1.205, 19.897], [10.121, 9.931, 16.254], [4.001, 8.071, 12.11], [4.644, 3.599, 21.913], [6.878, 9.903, 14.143], [1.161, 5.814, 13.816], [9.902, 3.924, 20.098], [8.142, 1.162, 21.855], [0.798, 4.986, 15.56], [1.155, 6.412, 21.861], [1.147, 10.291, 20.384], [4.705, 10.223, 18.132], [2.903, 6.455, 19.905], [2.897, 9.18, 20.103], [9.898, 6.451, 19.908], [8.15, 6.411, 21.863], [5.374, 0.41, 15.306], [6.339, 0.222, 17.082], [6.397, 1.202, 19.899], [4.65, 8.849, 21.911], [6.4, 7.703, 21.489], [9.955, 2.678, 17.051], [8.11, 4.742, 18.176], [9.899, 7.707, 21.487], [9.403, 6.744, 16.649], [3.8, 6.963, 16.364], [6.397, 2.454, 21.483], [8.15, 5.041, 20.39], [4.649, 6.408, 21.867], [4.74, 7.338, 13.701], [4.147, 2.426, 17.447], [7.565, 7.219, 16.745], [4.669, 2.666, 12.502], [3.932, 4.3, 15.283], [7.32, 2.533, 14.895], [7.914, 0.9, 14.789], [7.742, 4.432, 12.345], [8.41, 3.916, 14.858], [0.191, 9.214, 11.858], [2.409, 0.511, 13.928]]}, "structure_after_r2SCAN": {"cell_angstrom": [10.5, 10.5, 27.0], "elements": "O Si O Si O O O O O O Si O Si O O O O Si O Si O O O Si O O Si O O O O Si Si Si O O Si O Si O O O O O O O Si Si Si O Si O Si Si O Si O O O O Si O Si Si O O O O O O Si O O Hf O O O O O O O Hf O O Hf O O Hf Hf Hf Hf O O O O O Hf O O O O O Hf O Hf Hf Hf O Hf O Hf Hf O O O Hf O Hf Hf O O O O Hf O O O O O O Hf O O Hf O O Hf O O Hf Hf O O O Mg Al O Al O O O O Mg", "tags": "100011000101101101011011100110011111000111001110001001111000010000000100112112122211122211122211212112212121122112112112212212222112221121122211111111111", "positions_angstrom": [[1.03, 2.844, 10.49], [8.499, 0.38, 6.306], [6.005, 5.307, 7.898], [9.253, 5.872, 6.841], [7.075, 0.948, 11.747], [6.724, 3.907, 10.003], [2.183, 1.842, 8.086], [8.112, 10.235, 7.749], [0.698, 2.908, 6.166], [5.923, 9.745, 9.809], [9.8, 2.844, 7.013], [0.362, 6.957, 10.061], [1.01, 1.792, 9.236], [5.594, 0.103, 7.279], [2.417, 5.368, 10.214], [3.47, 1.901, 13.459], [1.512, 9.627, 7.755], [5.698, 0.237, 11.184], [10.091, 1.973, 8.35], [9.323, 6.779, 9.699], [8.811, 2.675, 10.594], [7.318, 10.379, 5.294], [7.076, 1.307, 9.208], [3.971, 5.082, 10.688], [9.019, -0.011, 10.522], [7.854, 5.862, 6.008], [1.434, 7.113, 5.991], [2.231, 7.025, 12.105], [2.651, 8.11, 9.755], [1.994, 0.681, 5.726], [9.397, 4.352, 7.379], [9.094, 9.148, 11.477], [1.296, 10.316, 11.481], [0.874, 2.828, 12.14], [8.254, 9.085, 12.826], [4.693, 1.467, 11.095], [5.011, 2.874, 6.091], [5.503, 6.865, 5.79], [4.252, 7.87, 5.798], [5.432, 9.63, 12.361], [6.216, 5.694, 16.132], [1.248, 0.36, 9.973], [9.069, 6.907, 8.104], [4.816, 9.271, 5.082], [8.57, 7.931, 10.516], [4.654, 6.57, 10.741], [8.095, 4.11, 10.765], [2.5, 8.381, 8.147], [2.096, 2.129, 6.482], [8.59, 2.023, 6.283], [1.853, 6.823, 10.527], [5.71, 4.23, 5.51], [5.738, 3.947, 8.774], [9.042, 4.279, 13.362], [8.957, 5.28, 10.129], [8.063, 1.272, 10.49], [1.677, 4.044, 12.816], [1.685, 7.072, 7.611], [0.053, 6.23, 5.873], [9.991, 10.393, 6.0], [1.025, 9.971, 6.225], [4.311, 4.096, 9.455], [6.66, 10.376, 8.461], [6.28, 5.552, 6.297], [3.852, 8.416, 7.265], [5.303, 1.534, 5.209], [3.381, 3.003, 6.057], [5.571, 2.79, 7.635], [1.128, 8.597, 5.397], [1.062, 1.166, 12.456], [5.718, 0.02, 5.656], [2.946, 6.941, 5.306], [0.874, -0.215, 17.95], [4.304, 2.036, 15.262], [6.086, 8.673, 19.781], [4.346, 4.328, 12.07], [2.553, 0.756, 15.626], [6.083, 3.426, 19.783], [0.858, 4.498, 17.984], [7.836, 3.1, 21.594], [7.836, 8.352, 21.594], [4.334, 4.541, 20.076], [0.995, 7.731, 14.42], [7.778, -0.195, 17.92], [9.585, 0.519, 17.354], [9.584, 8.674, 19.778], [0.842, 0.658, 21.541], [7.834, 9.789, 20.068], [2.381, 5.737, 17.35], [2.78, 0.293, 17.516], [9.726, 4.398, 16.852], [9.588, 0.7, 19.587], [4.336, 0.658, 21.54], [2.582, 3.428, 19.783], [6.42, 2.447, 16.36], [5.894, 2.652, 13.774], [4.336, 9.788, 20.069], [4.203, 4.729, 17.984], [0.833, 3.098, 21.601], [6.78, 8.819, 15.861], [2.678, 9.735, 12.119], [6.085, 5.951, 19.591], [2.584, 7.204, 21.173], [1.454, 7.45, 17.485], [2.584, 1.951, 21.168], [6.003, 4.126, 17.405], [9.585, 1.954, 21.169], [9.892, 5.639, 13.339], [0.09, 7.8, 16.133], [0.83, 8.351, 21.595], [0.835, 4.539, 20.076], [4.769, 5.718, 14.772], [9.9, 3.013, 12.827], [2.587, 0.704, 19.581], [9.726, 9.541, 16.058], [4.095, 8.065, 11.934], [4.33, 3.098, 21.597], [6.942, 9.818, 14.161], [1.27, 5.873, 13.803], [9.588, 3.423, 19.782], [7.828, 0.661, 21.538], [0.933, 5.228, 15.675], [0.841, 5.911, 21.545], [0.833, 9.79, 20.068], [4.372, 9.604, 17.848], [2.589, 5.954, 19.589], [2.583, 8.679, 19.786], [9.584, 5.95, 19.591], [7.836, 5.91, 21.546], [5.357, 0.266, 15.192], [5.939, 0.168, 17.152], [6.083, 0.701, 19.582], [4.336, 8.348, 21.594], [6.086, 7.202, 21.173], [9.737, 2.395, 16.773], [7.906, 4.433, 17.9], [9.585, 7.206, 21.17], [9.146, 6.445, 16.426], [3.342, 6.51, 15.721], [6.083, 1.953, 21.166], [7.837, 4.54, 20.074], [4.335, 5.908, 21.55], [4.808, 7.239, 13.466], [4.332, 1.612, 17.363], [7.392, 7.172, 16.605], [4.676, 2.642, 12.44], [4.079, 3.977, 15.407], [7.321, 2.447, 14.802], [7.966, 0.85, 14.733], [7.799, 4.434, 12.318], [8.433, 3.874, 14.815], [0.197, 9.167, 11.762], [2.387, 0.373, 13.766]]}, "run_times": ["melt and quench of 2 cells with the learned potential PET-MAD, 64 runs (153 atoms): 1,910 to 5,342 s each on 4 vCPUs (AMD EPYC, Intel Xeon).", "r²SCAN relaxation, 128 runs (153 atoms): 105 to 599 s each on 16 vCPUs (AMD EPYC, Intel Xeon).", "HSE06 single point, 3 runs (153 atoms): 315 to 392 s each on 16 vCPUs (AMD EPYC)."]}